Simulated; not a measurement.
{"fragment": "CCHCHCHCC", "formula": "C6H3", "face": "Rh(100)", "about": "Part of a network of reactions for the thermal atomic layer deposition of Rh on itself. The slab was cut from the crystal at rev-vdW-DF2's lattice (a = 3.811 Å), and is 7.6 Å thick, with its lowest 60% of atoms held. In rev-vdW-DF2 its surface energy is 14% above that of the lowest face that was tried, (111). In rev-vdW-DF2's tests of this slab with Cl, CO and an adatom, a finer k-mesh than the energies' moved an energy of adsorption by up to 0.01 eV (0.6%), a wider cell (where the site was the same) by 0.007 eV (0.4%), and more held layers by 0.02 eV (1.1%), where the percentages are of those energies' mean size.", "method": "Plane-wave PAW DFT. rev-vdW-DF2 made the structures and vibrations, from starts that learned potentials proposed, and r²SCAN+rVV10, optB88-vdW and RPBE are single points on those structures. optB88-vdW is close kin to rev-vdW-DF2, so their agreement shows little, and RPBE has no dispersion, so it binds large fragments too weakly. A star marks what is adsorbed. Each fragment is alone in its cell on a clean face, where a film that grows is crowded and rough. Energies are electronic, with no zero-point energy unless they say so. The slab is Rh80, with its lowest 48 atoms held, in a cell of 1.16 nm² by 25 Å, with a dipole correction. Its k-mesh is 2×2 shifted for structures and 3×3 for energies, which are extrapolated from a Gaussian smearing of 0.2 eV. Each energy had a search for lower electronic states. rev-vdW-DF2's also tested for a magnet, and the other methods have spin only where it found one. Free molecules and solids were relaxed in rev-vdW-DF2 too, in cells and meshes of their own, and each method has one cutoff for them and the slab. Atoms count as bonded within 1.22 times the sum of their covalent radii plus 0.1 Å, and hollows of different stacking aren't told apart. Wavenumbers are with the slab held still, so by the reduced mass the stretch of a bond to one of its atoms is too low, by up to about half where that atom is much the lighter.", "search": "The learned potential PET-MAD relaxed 112 starts, which were made by docking it at random sites. It then tried 96 changes to the lowest. Another learned potential relaxed 144 more starts. DFT relaxed 2 of the proposed structures.", "known_errors": ["Against 9 binding energies of H, O and small molecules on Ru, Rh and Ir, derived from measurements, the mean absolute error was 0.33 eV (29% of the mean size) in rev-vdW-DF2, 0.49 (43%) in r²SCAN+rVV10, 0.33 (29%) in optB88-vdW and 0.29 (25%) in RPBE. In rev-vdW-DF2, all of them were too strong. RPBE's error is mostly that of NH₃ and two alkanes, which it binds too weakly or not at all. In rev-vdW-DF2, 7 differences between them of over 0.2 eV (0.61 on average) were 25% off, and 100% had the right sign. So rev-vdW-DF2 missed our pass mark (0.2 eV and 25%, with differences under 50% off and 85% right in sign). Trends between faces are barely tested. No measured case had a halogen, a precursor or a large ligand, or was on Mo or a compound.", "A random 75 early fragments were searched again, about three times as hard and from another seed. In rev-vdW-DF2 that found a state over 0.1 eV lower (3% of a mean formation energy) in 6 of them, by at most 0.8 eV. The larger ones among them had had about 50 to 65 starts on PET-MAD, where later ones have 112."], "first_starts_that_became_something_else_on_PET-MAD": {"CCCHCHCC* + H*": 3, "CHCCHCHCC*": 1}, "formation_energy_eV": {"reaction": "6 CH4(g) → CCHCHCHCC* + 10.5 H2(g)", "rev-vdW-DF2": 5.6, "r²SCAN+rVV10": 6.19, "optB88-vdW": 5.76, "RPBE": 7.57, "range": "1.97 eV, 31% of their mean size (0.59 eV without RPBE)", "signs": "agree"}, "in_rev-vdW-DF2": {"bonded": "C to 4 Rh (×2); C to 2 Rh; C to 1 Rh", "bonds_to_the_slab_Å": {"C1–Rh(s)": [1.99, 2.06, 2.2, 2.36], "C2–Rh(s)": [2.03, 2.2], "C7–Rh(s)": [2.33], "C9–Rh(s)": [2.08, 2.09, 2.14, 2.15]}, "own_bonds_Å": {"C1–C2": 1.38, "C2–C3": 1.41, "C3–H4": 1.09, "C3–C5": 1.38, "C5–H6": 1.09, "C5–C7": 1.44, "C7–H8": 1.1, "C7–C9": 1.44}, "bader_charge_e": -0.84, "bader_charges_e": {"C1": -0.33, "C2": -0.23, "C3": 0.04, "H4": 0.06, "C5": 0.01, "H6": 0.04, "C7": -0.06, "H8": 0.05, "C9": -0.41}, "work_function_eV": {"clean": 5.37, "with_it": 4.84}, "d_band_centre_of_the_bonded_atoms_when_clean_eV": -1.69, "largest_move_of_a_slab_atom_Å": 0.13, "wavenumbers_cm-1": "95 170 212 242 284 331 354 378 434 446 492 563 707 776 824 897 929 982 1141 1204 1326 1349 1466 1500 3010 3049 3074", "poses_and_their_eV_above_it_on_the_structures_mesh": [["C to 4 Rh (×2); C to 2 Rh; C to 1 Rh", 0.0], ["C to 4 Rh (×2); C to 2 Rh; C to 1 Rh (×3)", 0.08]], "structure_Å": "C1 0.00 0.00 1.03; C2 -1.20 0.28 1.65; C3 -1.94 0.31 2.84; H4 -1.63 -0.35 3.66; C5 -3.04 1.13 3.03; H6 -3.59 1.00 3.97; C7 -3.54 2.18 2.19; H8 -4.35 2.76 2.64; C9 -2.92 2.73 1.01; Rh(s) -1.56 -1.24 0.09; Rh(s) -1.56 1.48 0.05; Rh(s) 1.18 -1.29 0.08; Rh(s) 1.15 1.42 0.08; Rh(s) -4.29 1.42 0.12; Rh(s) -1.57 4.11 0.07; Rh(s) -4.22 4.12 0.04"}, "run_times": ["a search for a fragment's poses with the learned potential PET-MAD (89 atoms): 748 s on 16 vCPUs (AMD EPYC).", "relaxations with a learned potential, and not DFT (89 atoms): 8 s on one shared H100.", "rev-vdW-DF2 relaxation of a slab, 3 runs (80 to 89 atoms): 67 to 321 s each on 16 vCPUs (Intel Xeon).", "rev-vdW-DF2 single point on a slab, with a search for lower electronic states, 4 runs (80 to 89 atoms): 36 to 509 s each on 16 vCPUs (AMD EPYC).", "r²SCAN+rVV10 single point on a slab, with a search for lower electronic states, 2 runs (80 to 89 atoms): 157 to 939 s each on 16 vCPUs (AMD EPYC, Intel Xeon).", "optB88-vdW single point on a slab, with a search for lower electronic states, 2 runs (80 to 89 atoms): 98 to 129 s each on 16 vCPUs (AMD EPYC, Intel Xeon).", "RPBE single point on a slab, with a search for lower electronic states, 2 runs (80 to 89 atoms): 75 to 153 s each on 16 vCPUs (AMD EPYC, Intel Xeon).", "rev-vdW-DF2 force constants of an adsorbate by finite differences in the DFT code, 2 runs (89 atoms): 619 to 1,229 s each on 16 vCPUs (AMD EPYC, Intel Xeon)."]}